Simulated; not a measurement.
{"material": "amorphous La₅₁Hf₃₉Zr₁₀ oxynitride with 10% N", "family": "amorphous high-κ oxides", "design": {"base": "La", "second": "Hf", "second_percent": 39, "third": "Zr", "third_percent": 10, "fourth": null, "fourth_percent": 0, "nitrogen": 10}, "nominal_atomic_percent": {"Hf": 14.65, "La": 19.16, "N": 6.24, "O": 56.19, "Zr": 3.76}, "method": "One cell of this glass, which learned potentials quenched from the melt and DFT then relaxed. One cell's values scatter about the glass's. Springs kept the hot anions from pairing. So fast a quench leaves more disorder than a real glass has, and the composition may really crystallise or unmix. VASP then calculated the cells in r²SCAN+rVV10 at one k-point, without spin. A cell counts as relaxed if no force is over 0.15 eV/Å. A learned potential proposes how the ions follow a strain or a field, and directions in which it slides are pinned. That can leave one cell's modulus a fifth too high. The moduli are Voigt's averages, an upper bound. Neighbours are counted within 1.32 times the cation's usual distance to its three nearest anions, and their means are over the cations. The mean bond length averages each kind of bond's median. The formation energy is from the elements' crystals and molecules, whose runs had their own cutoff and k-meshes, with no correction. The electrons' responses are plain r²SCAN's. The spectrum is of independent electrons on a finer mesh, with the empty bands raised by HSE06's shift. Tauc's line is fitted where α is 30,000 to 200,000 per cm, and no gap is given where it ends well below the cells' lowest transitions. The index is at 633 nm, from ε∞ in a finite field, with that spectrum's dispersion.", "check_against_measurements": {"summary": "Against measurements on dense films and bulk glasses of oxides and oxynitrides, this method's mean error, and its root-mean-square error in a change, were: density 1% low and 5% (45 cases); Young's modulus 18% low and 21% (29 cases); index 1% high and 3% (34 cases); dielectric constant κ 3% low and 37% (76 cases); Tauc gap 13% low and 23% (31 cases, and 1 with no value). Over amorphous materials of all sorts, they were 1% high and 2% for 50 bond lengths, and 1% high and 13% for 53 coordination numbers. No formation energy or thermal conductivity was compared.", "properties": {"density": {"bar": "met", "least_change_taken_as_resolved": "12%"}, "Young's modulus": {"bar": "missed, with an error in a change of 21% (23% among films), against a bar of 11% and 64% for predicting no change", "least_change_taken_as_resolved": "26%"}, "refractive index": {"bar": "missed, with an error in a change of 4.1% among films, against a bar of 3.5% and 19% for predicting no change", "least_change_taken_as_resolved": "7%"}, "dielectric constant κ": {"bar": "missed, with an error in a change of 37% (45% among films), against a bar of 15% and 90% for predicting no change", "least_change_taken_as_resolved": "57%"}, "Tauc gap": {"bar": "missed, with an error in a change of 23%, against a bar of 9% and 39% for predicting no change", "least_change_taken_as_resolved": "26%"}, "mean bond length": {"bar": "missed, with an error in a change of 2.7% among films, against a bar of 2% and 22% for predicting no change", "least_change_taken_as_resolved": "4%"}, "mean coordination number": {"bar": "missed, with an error in a change of 13% (15% among films), against a bar of 10% and 69% for predicting no change", "least_change_taken_as_resolved": "17%"}}}, "known_limit": "In the comparison with measurements, five of nine films with much La or Zr had a calculated κ of 1.6 to 1.8 times the measured one, though two of LaLuO₃ had a third too little. So a rise in κ that comes from adding either may not be real.", "atoms_in_the_cell": {"Hf": 14, "La": 18, "N": 6, "O": 54, "Zr": 4}, "density_g_per_cm3": 7.259, "youngs_modulus_gpa": 79.68, "mean_coordination": 6.333, "mean_bond_length_angstrom": 2.321, "formation_energy_ev_per_atom": -3.513, "static_dielectric_constant": 24.905, "refractive_index": 2.143, "tauc_gap_ev": 4.141, "bulk_modulus_gpa": 101.746, "shear_modulus_gpa": 29.091, "electronic_dielectric_constant": 4.42, "hse06_gap_between_levels_at_gamma_ev": 3.961, "failures": [], "structure_from_the_learned_potential": {"cubic_cell_side_angstrom": 11.302, "positions_angstrom": {"Hf": [[9.195, 4.216, 11.159], [0.668, 9.344, 6.115], [2.945, 4.668, 2.003], [2.615, 7.52, 8.688], [7.577, 2.101, 2.529], [10.136, 0.368, 6.989], [0.916, 6.219, 11.035], [7.658, 4.891, 8.14], [8.845, 0.119, 10.561], [1.028, 9.883, 11.283], [8.995, 5.151, 2.643], [3.998, 9.623, 5.775], [6.199, 7.575, 7.552], [8.361, 2.585, 5.566]], "La": [[3.616, 1.611, 0.671], [6.101, 0.698, 7.517], [3.687, 7.966, 1.706], [0.152, 2.044, 0.537], [5.992, 5.877, 4.732], [6.335, 2.547, 10.745], [0.145, 3.263, 4.054], [2.611, 0.722, 8.473], [5.55, 9.861, 10.168], [4.214, 2.423, 4.568], [9.884, 10.932, 2.757], [9.653, 8.199, 9.161], [9.892, 6.503, 5.597], [7.786, 8.103, 1.389], [2.483, 6.043, 5.132], [5.271, 5.777, 10.424], [0.477, 4.493, 8.018], [7.699, 9.667, 5.353]], "N": [[3.558, 0.778, 2.914], [1.518, 9.425, 1.878], [5.793, 5.532, 7.603], [2.349, 3.819, 3.71], [1.652, 6.338, 1.685], [7.537, 4.469, 10.071]], "O": [[4.104, 6.16, 3.173], [7.536, 6.433, 3.093], [8.907, 4.323, 4.609], [4.327, 2.088, 6.879], [4.612, 3.982, 1.008], [7.2, 9.955, 3.044], [4.791, 3.6, 9.457], [9.616, 10.845, 8.768], [5.685, 7.622, 0.437], [10.312, 10.482, 5.335], [4.256, 4.524, 5.592], [2.354, 8.382, 6.807], [8.168, 0.581, 6.301], [4.505, 0.724, 9.962], [7.742, 3.741, 1.457], [10.266, 3.625, 1.864], [9.537, 5.337, 7.577], [4.678, 7.852, 8.943], [8.062, 9.531, 10.788], [5.912, 1.303, 1.811], [6.651, 2.66, 4.334], [0.558, 0.961, 2.857], [7.687, 7.092, 8.871], [10.48, 8.336, 7.026], [2.194, 10.58, 5.268], [9.429, 2.234, 10.545], [0.489, 5.014, 5.742], [4.168, 10.546, 7.528], [3.881, 9.393, 3.585], [8.473, 0.781, 1.268], [0.745, 8.053, 4.491], [0.661, 6.845, 9.037], [2.861, 6.348, 10.466], [11.243, 7.995, 0.076], [10.615, 6.016, 3.357], [11.097, 4.602, 10.479], [10.33, 2.271, 6.377], [2.178, 3.001, 8.167], [9.15, 6.057, 0.81], [9.763, 8.642, 2.637], [2.711, 5.674, 7.589], [7.084, 0.596, 9.722], [6.766, 9.587, 7.513], [4.747, 10.126, 1.036], [1.762, 0.487, 10.917], [5.504, 10.897, 5.094], [10.601, 10.878, 0.274], [0.672, 10.968, 7.421], [7.405, 3.067, 7.255], [7.606, 7.331, 5.924], [9.045, 1.586, 3.841], [4.943, 7.846, 5.808], [2.238, 9.169, 9.843], [1.979, 3.327, 0.784]], "Zr": [[4.054, 4.037, 7.633], [5.3, 10.803, 2.845], [2.064, 10.887, 3.284], [0.249, 7.714, 2.492]]}}, "structure_relaxed_by_dft": {"cubic_cell_side_angstrom": 11.303, "positions_angstrom": {"Hf": [[9.195, 4.212, 11.154], [0.675, 9.353, 6.116], [2.939, 4.672, 2.012], [2.612, 7.527, 8.69], [7.583, 2.113, 2.534], [10.15, 0.38, 6.97], [0.914, 6.219, 11.036], [7.67, 4.894, 8.143], [8.843, 0.126, 10.543], [1.018, 9.893, 11.272], [8.988, 5.153, 2.635], [4.001, 9.623, 5.769], [6.191, 7.566, 7.528], [8.366, 2.597, 5.564]], "La": [[3.609, 1.621, 0.672], [6.127, 0.683, 7.51], [3.672, 7.967, 1.694], [0.154, 2.052, 0.534], [6.008, 5.832, 4.716], [6.331, 2.55, 10.763], [0.147, 3.273, 4.067], [2.63, 0.693, 8.482], [5.53, 9.844, 10.167], [4.248, 2.415, 4.559], [9.877, 10.942, 2.729], [9.627, 8.204, 9.154], [9.911, 6.501, 5.599], [7.779, 8.102, 1.393], [2.509, 6.066, 5.161], [5.265, 5.799, 10.389], [0.484, 4.486, 8.023], [7.742, 9.648, 5.339]], "N": [[3.531, 0.778, 2.914], [1.511, 9.446, 1.868], [5.785, 5.509, 7.628], [2.355, 3.809, 3.714], [1.634, 6.345, 1.689], [7.525, 4.46, 10.073]], "O": [[4.1, 6.163, 3.171], [7.502, 6.416, 3.054], [8.894, 4.349, 4.604], [4.333, 2.066, 6.883], [4.607, 3.963, 1.056], [7.198, 9.945, 3.039], [4.773, 3.585, 9.486], [9.613, 10.865, 8.749], [5.675, 7.628, 0.423], [10.329, 10.492, 5.313], [4.263, 4.505, 5.608], [2.352, 8.358, 6.795], [8.178, 0.587, 6.285], [4.493, 0.691, 9.985], [7.737, 3.745, 1.439], [10.231, 3.608, 1.88], [9.557, 5.339, 7.588], [4.68, 7.842, 8.927], [8.077, 9.527, 10.78], [5.894, 1.312, 1.894], [6.657, 2.74, 4.33], [0.548, 0.973, 2.875], [7.685, 7.066, 8.851], [10.466, 8.358, 7.008], [2.21, 10.611, 5.302], [9.44, 2.228, 10.532], [0.511, 5.038, 5.752], [4.192, 10.507, 7.541], [3.871, 9.392, 3.592], [8.446, 0.798, 1.245], [0.771, 8.081, 4.474], [0.667, 6.85, 9.047], [2.869, 6.382, 10.488], [11.251, 8.007, 0.077], [10.608, 6.022, 3.354], [11.098, 4.593, 10.478], [10.337, 2.293, 6.368], [2.176, 2.973, 8.177], [9.177, 6.064, 0.8], [9.737, 8.644, 2.676], [2.727, 5.665, 7.631], [7.069, 0.6, 9.724], [6.809, 9.556, 7.499], [4.768, 10.116, 1.045], [1.755, 0.499, 10.918], [5.511, 10.897, 5.094], [10.595, 10.894, 0.264], [0.677, 10.968, 7.425], [7.41, 3.064, 7.252], [7.601, 7.301, 5.908], [9.027, 1.576, 3.844], [4.929, 7.826, 5.807], [2.249, 9.192, 9.831], [1.973, 3.358, 0.768]], "Zr": [[4.054, 4.012, 7.644], [5.298, 10.792, 2.849], [2.045, 10.888, 3.302], [0.234, 7.717, 2.491]]}}, "run_times": ["melt and quench on the learned potential PET-MAD-S 1.6 (with VASP's single points, to correct its pressure), 6 runs (96 to 101 atoms): 9,125 to 10,720 s each on 4 vCPUs (AMD EPYC).", "r²SCAN+rVV10 relaxation in VASP, 6 runs (96 to 101 atoms): 772 to 1,621 s each on 16 vCPUs (AMD EPYC, Intel Xeon).", "r²SCAN response to a field in VASP, 4 runs (96 to 101 atoms): 2,018 to 4,050 s each on 16 vCPUs (AMD EPYC, Intel Xeon).", "r²SCAN+rVV10 force constants in VASP, 4 runs (96 to 101 atoms): 965 to 2,725 s each on 16 vCPUs (AMD EPYC).", "r²SCAN+rVV10 elastic constants in VASP, 6 runs (96 to 101 atoms): 1,467 to 7,851 s each on 16 vCPUs (AMD EPYC, Intel Xeon).", "HSE06 levels in VASP, 4 runs (96 to 101 atoms): 465 to 1,408 s each on 16 vCPUs (AMD EPYC, Intel Xeon).", "r²SCAN optical spectrum in VASP, 4 runs (96 to 101 atoms): 1,032 to 2,309 s each on 16 vCPUs (AMD EPYC, Intel Xeon)."]}